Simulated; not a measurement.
{"formula": "CoSb2S2O4F12", "space_group": "P-1", "property": "magnetic ground state among collinear orders", "method": {"name": "r²SCAN+U+rVV10 (U = 2.3 eV on Co)", "program": "dft", "known_error": "On oxides and halides with a U in our tests, it told rightly whether a magnet has a net moment or is an antiferromagnet in 158 of 184, missed measured ordered moments by 0.3 μB on average, and gave an order to 10 of 11 that really have none."}, "notes": ["The moments are spins alone, and a site's is that within a sphere whose radius is about 0.4 of its atom's shortest bond.", "The values with spin–orbit coupling rest on a further run, with no atom moved and the spins started along c. All the others leave it out.", "In our tests on five chlorides and bromides, the gap in r²SCAN with a U was up to 1.5 eV too narrow. We have tested no fluoride, whose gap may be several eV too narrow."], "caution": "Some of these results are doubtful; see the notes after them.", "values": {"magnetic_order": "ferromagnetic", "kind_of_order_is_decided_in_this_method": false, "net_moment_μB_per_formula_unit": 3.0, "magnetisation_T": 0.11, "site_moments_μB": {"Co": 2.65}, "with_spin_orbit": {"sizes_of_spin_moments_μB": {"Co": 2.64}, "net_spin_moment_μB_per_formula_unit": 3.0}, "without_it_on_the_same_k_points": {"sizes_of_spin_moments_μB": {"Co": 2.65}, "net_spin_moment_μB_per_formula_unit": 3.0}, "list_of_orders": [{"order": "spins opposed in all of the Co–Co pairs at 4.91 Å, all at 7.67 Å and all at 8.28 Å", "energy_meV_per_magnetic_atom": -0.3}, {"order": "spins opposed in all of the Co–Co pairs at 4.91 Å, all at 7.67 Å and none at 8.28 Å", "energy_meV_per_magnetic_atom": -0.3}, {"order": "spins opposed in all of the Co–Co pairs at 4.91 Å, none at 7.67 Å and none at 8.28 Å", "energy_meV_per_magnetic_atom": -0.3}, {"order": "spins opposed in all of the Co–Co pairs at 4.91 Å, none at 7.67 Å and all at 8.28 Å", "energy_meV_per_magnetic_atom": -0.3}, {"order": "parallel spins", "energy_meV_per_magnetic_atom": 0}]}, "structure": {"cell": {"a": 4.913, "b": 7.674, "c": 8.28, "alpha": 97.99, "beta": 90.69, "gamma": 97.92}, "sites": [["Co", "1a", 0, 0, 0], ["Sb", "2i", 0.4656, 0.7628, 0.2372], ["S", "2i", -0.0266, 0.6781, 0.7018], ["O", "2i", 0.1055, 0.7928, 0.8457], ["O", "2i", 0.2957, 0.2892, 0.3421], ["F", "2i", 0.1957, 0.9133, 0.1896], ["F", "2i", 0.2639, 0.7022, 0.4169], ["F", "2i", 0.2575, 0.5743, 0.0999], ["F", "2i", 0.264, 0.3804, 0.7341], ["F", "2i", 0.3274, 0.0395, 0.6395], ["F", "2i", 0.3522, 0.1632, 0.9553]], "relaxed_in": "r²SCAN+U+rVV10 (U = 2.3 eV on Co)", "starting_structure": "a measured one from the Crystallography Open Database"}, "ground_state": {"method": "r²SCAN+U+rVV10", "program": "dft", "energy_above_hull_meV_per_atom": 20}, "notes_on_the_results": {"notes": ["By their coarse meshes of k-points, the list's energies can be several meV off.", "The lowest orders that were compared lie within 1 meV per magnetic atom of each other, so in this method the crystal would order only below about 10 K, if at all, unless other pairs of spins couple more strongly.", "Its volume ends 7% smaller than in the measured structure from which it began. The calculation leaves out thermal and zero-point expansion.", "The magnetic order is undecided, since the lowest states are too close to rank with confidence. One of them has opposed spins and no net moment, and the values are for another.", "No state is clearly lower than this one, of those found from nine collinear starts. The list's distances and energies, per Co, are from rougher runs with fewer k-points, on the structure relaxed from parallel spins. With the full k-points, and relaxed only where that promised a gain, the best other state lies 0.2 meV per Co lower. That is so slight that parallel spins are shown by convention. The list leaves out further states, from −0.2 up.", "The electrons with a U may settle in several states, and this is the lowest that a search found in this cell."]}}